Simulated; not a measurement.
{"formula": "Ba2MgSnS5", "space_group": "Cmc2_1", "property": "spin–orbit splittings at the band edges", "method": {"name": "r²SCAN with spin–orbit coupling", "program": "dft", "known_error": "In our tests on 11 semiconductors with no atom heavier than tellurium, r²SCAN's split-off energies were typically 5% under the measured ones (in Carrier and Wei, arXiv:cond-mat/0403409), while its gaps are usually too narrow, and its spin splittings have had only one test against measurement (Sakano et al., arXiv:1205.3005)."}, "notes": ["The bands, and so the gap, were made self-consistent with spin–orbit coupling, with no atom moved.", "Coordinates of k are in the reciprocal axes of the conventional cell."], "caution": "Some of these results are doubtful; see the notes after them.", "values": {"r²SCAN_gap_without_the_coupling_eV": 0.68, "r²SCAN_gap_with_the_coupling_eV": 0.66, "valence_top_at": "near k = (0.01, 0.01, 0)", "conduction_bottom_at": "Γ", "valence_spin_splitting_meV": 12, "valence_spin_splitting_coefficient_α_eV_Å": 0.28, "conduction_spin_splitting_meV": 0, "conduction_spin_splitting_coefficient_α_eV_Å": 0.08}, "structure": {"cell": {"a": 3.997, "b": 18.593, "c": 12.55}, "sites": [["Ba", "4a", 0, 0.1267, 0], ["Ba", "4a", 0, 0.133, 0.3701], ["Mg", "4a", 0, 0.2245, 0.65], ["Sn", "4a", 0, 0.4377, 0.2373], ["S", "4a", 0, 0.0397, 0.6259], ["S", "4a", 0, 0.2941, 0.0266], ["S", "4a", 0, 0.3156, 0.2979], ["S", "4a", 0, 0.3535, 0.6817], ["S", "4a", 0, 0.4984, 0.4029]], "relaxed_in": "r²SCAN+rVV10", "starting_structure": "a calculated one from the Alexandria database"}, "ground_state": {"method": "r²SCAN+rVV10", "program": "dft", "energy_above_hull_meV_per_atom": 72, "magnetic_order": "none"}, "notes_on_the_results": {"notes": ["r²SCAN's gap with the coupling, 0.66 eV, is well under HSE06's with spin–orbit coupling, 1.23, which can make the spin splittings many times too large.", "Without the coupling, neither edge is a threefold level that lies clear of the other bands, so no split-off energy is given.", "Spins at the valence edge: the band's two branches lie 12 meV apart. The edge lies 0.022 Å⁻¹ from Γ, where time reversal makes them meet, and 2.4 meV higher than the band there. Near Γ they part by 2αk, with a linear coefficient α of 0.28 eV Å along [1 0 0] and next to nothing across it. The spins keep mostly to one axis, along [0 1 0]. Their component along it makes up 100% of their squared length, with each direction of k weighted by its splitting squared. Rashba's pattern makes up 49% of the spins' squared length, with the same weights.", "Spins at the conduction edge: the band's two branches lie within 1 meV of each other. Near Γ they part by 2αk, with a linear coefficient α of 0.08 eV Å along [1 0 0], under 0.05 along [0 1 0], and next to nothing at right angles to both. The spins circle round the point at right angles to k, in Rashba's pattern. Their component along any one axis makes up at most 83% of their squared length, with each direction of k weighted by its splitting squared. Rashba's pattern makes up 87% of the spins' squared length, with the same weights.", "The remaining notes are on the crystal's structure and ground state.", "At its size, the gap in r²SCAN+rVV10 is typically 20 to 40% too narrow, by our tests, and can be under half the real one."]}, "run_times": {"this_property": ["r²SCAN single point, 2 runs (18 atoms): 14 s (20 k-points) and 28 s (80 k-points) on 4 vCPUs (AMD EPYC).", "r²SCAN single point with band energies (18 atoms, 80 k-points, bands at 69 k-points): 23 s on 16 vCPUs (Intel Xeon).", "r²SCAN single point with band energies (18 atoms, 80 k-points, bands at 4 k-points): 31 s on 4 vCPUs (AMD EPYC).", "r²SCAN+SOC single point with band energies (18 atoms, 40 k-points, with a search for the band edges over many further k-points): 96 s on 16 vCPUs (AMD EPYC).", "Together these used 37 vCPU-minutes."]}}